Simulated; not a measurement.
{"formula": "CsMnCr2O8", "space_group": "P-1", "property": "magnetic ground state among collinear orders", "method": {"name": "r²SCAN+U (U = 1.7 eV on Mn and 1 eV on Cr)", "program": "dft", "known_error": "On oxides and halides with a U in our tests, it told rightly whether a magnet has a net moment or is an antiferromagnet in 158 of 184, missed measured ordered moments by 0.3 μB on average, and gave an order to 10 of 11 that really have none. Its competing phases and elements may have used any of our builds. Put on one zero, their energies agreed within 0.13 meV per atom in nine of ten, but about one magnetic run in fifty ended in another state."}, "notes": ["The moments are spins alone, and a site's is that within a sphere whose radius is about 0.4 of its atom's shortest bond.", "A label such as O1 counts that element's sites, in the structure's order.", "In our tests on oxides, the gap in r²SCAN with a U missed measured ones by 0.5 eV on average, and was about as often too wide as too narrow.", "With a U, an order of the d orbitals can distort a crystal far more than it really does."], "caution": "Some of these results are doubtful; see the notes after them.", "structure": {"cell": {"a": 5.184, "b": 5.267, "c": 8.281, "alpha": 92.24, "beta": 90.36, "gamma": 118.59}, "sites": [["Cs", "1a", 0, 0, 0], ["Mn", "1b", 0, 0, 0.5], ["Cr", "2i", 0.3406, 0.6779, 0.2967], ["O", "2i", 0.0761, 0.7551, 0.3556], ["O", "2i", 0.2712, 0.3614, 0.3546], ["O", "2i", 0.3285, 0.0674, 0.6353], ["O", "2i", 0.3392, 0.6703, 0.103]], "relaxed_in": "r²SCAN+U (U = 1.7 eV on Mn and 1 eV on Cr)", "starting_structure": "a calculated one from the Alexandria database"}, "values": {"magnetic_order": "antiferromagnetic", "kind_of_order_is_decided_in_this_method": true, "net_moment_μB_per_formula_unit": 0.0, "site_moments_μB": {"Mn": [3.26, -3.26], "Cr": [0.05, -0.05], "O1": [0.03, -0.03]}, "list_of_orders": [{"order": "the ground state's order (spins opposed in all of the Mn–Mn pairs at 5.18 Å, all at 5.27 Å and all at 8.28 Å)", "energy_meV_per_magnetic_atom": -12.8}, {"order": "spins opposed in all of the Mn–Mn pairs at 5.18 Å, all at 5.27 Å and none at 8.28 Å", "energy_meV_per_magnetic_atom": -12.8}, {"order": "spins opposed in none of the Mn–Mn pairs at 5.18 Å, all at 5.27 Å and none at 8.28 Å", "energy_meV_per_magnetic_atom": -8.1}, {"order": "spins opposed in none of the Mn–Mn pairs at 5.18 Å, all at 5.27 Å and all at 8.28 Å", "energy_meV_per_magnetic_atom": -8.1}, {"order": "parallel spins", "energy_meV_per_magnetic_atom": 0}]}, "ground_state": {"method": "r²SCAN+U", "program": "dft", "energy_above_hull_meV_per_atom": 14}, "notes_on_the_results": {"notes": ["By their coarse meshes of k-points, the list's energies can be several meV off.", "The crystal's relaxation began in space group P-3 with 12 atoms in the primitive cell, and didn't keep that symmetry.", "Spins are opposed in all of the Mn–Mn pairs at 5.18 Å and in all at 5.27 Å. The spins form alternating (1 −1 1) layers, 4.0 Å apart.", "This is the lowest state found from eight collinear starts. The list's distances and energies, per Mn, are from rougher runs with fewer k-points, on the structure relaxed from parallel spins. With the full k-points, and relaxed only where that promised a gain, this state lies 12.8 meV per Mn below parallel spins. Relaxing this order promised next to no gain, so its structure is the one to which the parallel start relaxed. The list leaves out further states, from 0.0 up.", "The electrons with a U may settle in several states, and this is the lowest that a search found in this cell. The orbitals with a U have less symmetry than the starting structure, and the atoms were free to follow. A run that starts from free atoms' orbitals, with high parallel spins, ends instead in a metal. That lies 6 meV per atom above the lowest state that a search of the orbitals finds, with both on a starting guess that a learned potential had relaxed and DFT hadn't."]}}